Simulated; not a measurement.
{"formula": "C12H8N2O6S", "space_group": "Pmn2_1", "property": "electric field gradients and quadrupole couplings", "method": {"name": "r²SCAN+rVV10", "program": "dft", "known_error": "In our tests on 74 crystals, 83 quadrupole couplings of various elements lay typically 10% from the measured ones, and within 25% four times in five, though small ones can be far off."}, "notes": ["The gradients are for atoms at rest. Vzz is the tensor's principal value of largest size. A coupling is the size of eQVzz/h, for the isotope's tabulated quadrupole moment Q (Stone, IAEA, INDC(NDS)-0833, 2021). A site's number counts its element's sites in the structure's order.", "Our tests had no ²H, and no ¹⁴N in a molecule. Where water or a CH₃, NH₃ or NH₄ group turns, a measured coupling is an average, and can be far smaller.", "The remaining notes are on the crystal's structure and ground state.", "In a crystal of molecules, the gap in r²SCAN+rVV10 was typically 35 to 45% narrower than by G₀W₀ in our tests."], "structure": {"cell": {"a": 19.771, "b": 5.859, "c": 5.19}, "sites": [["C", "4b", 0.071, 0.21, 0], ["C", "4b", 0.0959, 0.4245, 0.0667], ["C", "4b", 0.0993, 0.0822, 0.8029], ["C", "4b", 0.1504, 0.5137, 0.9309], ["C", "4b", 0.1534, 0.177, 0.6713], ["C", "4b", 0.1793, 0.3911, 0.7307], ["H", "4b", 0.0729, 0.5209, 0.2217], ["H", "4b", 0.0796, 0.9166, 0.7502], ["H", "4b", 0.1705, 0.679, -0.0171], ["H", "4b", 0.2212, 0.4601, 0.622], ["O", "2a", 0, 0.2035, 0.4199], ["O", "2a", 0, 0.8555, 0.1385], ["O", "4b", 0.1606, 0.8571, 0.4137], ["O", "4b", 0.2264, 0.1419, 0.3269], ["N", "4b", 0.1824, 0.0493, 0.4564], ["S", "2a", 0, 0.1005, 0.1673]], "relaxed_in": "r²SCAN+rVV10", "starting_structure": "a measured one from the Crystallography Open Database"}, "values": {"sites": {"C1": {"Vzz_1e21_V_per_m2": -2.0, "asymmetry": 0.31}, "C2": {"Vzz_1e21_V_per_m2": 3.86, "asymmetry": 0.24}, "C3": {"Vzz_1e21_V_per_m2": 3.49, "asymmetry": 0.26}, "C4": {"Vzz_1e21_V_per_m2": 3.23, "asymmetry": 0.17}, "C5": {"Vzz_1e21_V_per_m2": -2.94, "asymmetry": 0.72}, "C6": {"Vzz_1e21_V_per_m2": 3.76, "asymmetry": 0.25}, "H1": {"Vzz_1e21_V_per_m2": 2.81, "asymmetry": 0.05, "isotope": "2H", "quadrupole_coupling_size_MHz": 0.194, "highest_NQR_line_MHz": 0.148}, "H2": {"Vzz_1e21_V_per_m2": 2.85, "asymmetry": 0.03, "isotope": "2H", "quadrupole_coupling_size_MHz": 0.197, "highest_NQR_line_MHz": 0.149}, "H3": {"Vzz_1e21_V_per_m2": 2.82, "asymmetry": 0.04, "isotope": "2H", "quadrupole_coupling_size_MHz": 0.195, "highest_NQR_line_MHz": 0.148}, "H4": {"Vzz_1e21_V_per_m2": 2.87, "asymmetry": 0.03, "isotope": "2H", "quadrupole_coupling_size_MHz": 0.198, "highest_NQR_line_MHz": 0.15}, "O1": {"Vzz_1e21_V_per_m2": 11.8, "asymmetry": 0.23, "isotope": "17O", "quadrupole_coupling_size_MHz": 7.3, "highest_NQR_line_MHz": 2.17}, "O2": {"Vzz_1e21_V_per_m2": 11.8, "asymmetry": 0.22, "isotope": "17O", "quadrupole_coupling_size_MHz": 7.31, "highest_NQR_line_MHz": 2.17}, "O3": {"Vzz_1e21_V_per_m2": -22.2, "asymmetry": 0.65, "isotope": "17O", "quadrupole_coupling_size_MHz": 13.7, "highest_NQR_line_MHz": 3.85}, "O4": {"Vzz_1e21_V_per_m2": -22.1, "asymmetry": 0.66, "isotope": "17O", "quadrupole_coupling_size_MHz": 13.7, "highest_NQR_line_MHz": 3.83}, "N": {"Vzz_1e21_V_per_m2": -2.43, "asymmetry": 0.05, "Vzz_axis": "at 62° to its shortest bond (to O)", "isotope": "14N", "quadrupole_coupling_size_MHz": 1.2, "highest_NQR_line_MHz": 0.916}, "S": {"Vzz_1e21_V_per_m2": 0.87, "asymmetry": 0.31, "isotope": "33S", "quadrupole_coupling_size_MHz": 1.47, "highest_NQR_line_MHz": 0.745}}}, "ground_state": {"method": "r²SCAN+rVV10", "program": "dft", "energy_above_hull_meV_per_atom": 472, "magnetic_order": "none"}, "notes_on_the_results": {"notes": ["Among the atoms of N, Vzz lies along 4 different directions.", "By Löwdin's projections, N's p orbital along the axis of Vzz holds 1.13 electrons, and the two across it 1.05 each on average. These counts move charge from anions to cations, so they compare only between sites with like neighbours, and to about 0.03 electron. In our tests an imbalance of under 0.2 electron followed the gradient poorly.", "The remaining notes are on the crystal's structure and ground state.", "Its volume ends 7% smaller than in the measured structure from which it began. The calculation leaves out thermal and zero-point expansion."]}, "run_times": {"this_property": ["r²SCAN+rVV10 single point with electric field gradients (58 atoms, 64 k-points): 51 s on 16 vCPUs (Intel Xeon).", "r²SCAN+rVV10 single point (58 atoms, 64 k-points): 64 s on 16 vCPUs (Intel Xeon).", "Together these used 31 vCPU-minutes."]}}